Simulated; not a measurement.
{"formula": "Y2MoO3(SeO3)3", "space_group": "P-1", "property": "spin–orbit splittings at the band edges", "method": {"name": "r²SCAN with spin–orbit coupling", "program": "dft", "known_error": "In our tests on 11 semiconductors with no atom heavier than tellurium, r²SCAN's split-off energies were typically 5% under the measured ones (in Carrier and Wei, arXiv:cond-mat/0403409), while its gaps are usually too narrow, and its spin splittings have had only one test against measurement (Sakano et al., arXiv:1205.3005)."}, "notes": ["The bands, and so the gap, were made self-consistent with spin–orbit coupling, with no atom moved.", "The crystal has an inversion, which with time reversal keeps every level twofold, so no band's spins are split.", "Coordinates of k are in the reciprocal axes of the conventional cell.", "The remaining notes are on the crystal's structure and ground state.", "In a wide-gap oxide of Ti, V, Nb, Ta, Mo or W, the gap in r²SCAN is typically 0 to 15% below the measured edge of absorption, by our tests."], "structure": {"cell": {"a": 6.513, "b": 7.086, "c": 10.783, "alpha": 84.84, "beta": 73.19, "gamma": 86.46}, "sites": [["Y", "2i", 0.2027, 0.1825, 0.1686], ["Y", "2i", 0.2676, 0.3608, 0.4909], ["Mo", "2i", 0.2782, 0.1077, 0.7946], ["Se", "2i", 0.2026, 0.6604, 0.2167], ["Se", "2i", 0.2123, 0.8599, 0.5064], ["Se", "2i", 0.3424, 0.6368, 0.8578], ["O", "2i", 0.0402, 0.1916, 0.393], ["O", "2i", 0.0593, 0.8723, 0.1959], ["O", "2i", 0.0816, 0.6001, 0.3816], ["O", "2i", 0.1, 0.4996, 0.149], ["O", "2i", 0.1775, 0.8287, 0.8208], ["O", "2i", 0.2133, 0.1665, 0.9549], ["O", "2i", 0.2817, 0.0381, 0.5831], ["O", "2i", 0.3062, 0.3255, 0.7011], ["O", "2i", 0.3585, 0.662, 0.5403], ["O", "2i", 0.4269, 0.3453, 0.2706], ["O", "2i", 0.4499, 0.7282, 0.9617], ["O", "2i", 0.4533, 0.9752, 0.2323]], "relaxed_in": "r²SCAN", "starting_structure": "a measured one from the Crystallography Open Database"}, "values": {"r²SCAN_gap_without_the_coupling_eV": 3.22, "r²SCAN_gap_with_the_coupling_eV": 3.21, "valence_top_at": "zone-boundary point k = (0, 0.5, 0.5)", "conduction_bottom_at": "near k = (0.42, −0.25, 0)", "valence_spin_splitting_meV": 0, "valence_spin_splitting_coefficient_α_eV_Å": 0, "conduction_spin_splitting_meV": 0, "conduction_spin_splitting_coefficient_α_eV_Å": 0}, "ground_state": {"method": "r²SCAN", "program": "dft", "energy_above_hull_meV_per_atom": 0, "magnetic_order": "none"}, "notes_on_the_results": {"notes": ["Without the coupling, neither edge is a threefold level that lies clear of the other bands, so no split-off energy is given."]}, "run_times": {"this_property": ["r²SCAN+SOC single point with band energies (36 atoms, 24 k-points, with a search for the band edges over many further k-points): 40 s on 16 vCPUs (AMD EPYC)."]}}